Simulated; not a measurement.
{"material": "amorphous SiO₂/largely crystalline HfO₂ with an oxide layer of 75% Sn and 25% Ag", "family": "dipole layers between amorphous silica and largely crystalline hafnia", "design": {"dopant": "Sn", "codopant": "Ag", "share": 25}, "added_cations_1e14_per_cm2": {"Ag": 1.81, "Sn": 5.44}, "method": "Learned potentials made this structure. NEP89 quenched the two films, and PET-MAD relaxed them, and then, with every mass set to 25 u, melted the middle of the stack at 5000 K, held it at 3200 K for 4.5 ps, cooled it to 1400 K in 9 ps and then to 100 K, and relaxed it. r²SCAN at 500 eV (PAW, Γ point, dipole correction) then relaxed it for up to 12 steps, towards 0.12 eV/Å. Atoms tagged 0 stayed where the potentials put them, and those tagged 2 moved as one body. The undoped stacks' and crystalline oxides' values were calculated beforehand in the DFT code, with the same PAW files. A threshold shift is the vacuum step of a blank, which is the same stack with a layer of HfO₂, less this stack's.", "check_against_measurements": "This method missed its check: for six elements, differences between mean shifts were 0.32 V off, where 0.25 was allowed and predicting no change gives 0.44. That supports a large change's direction, and not its size. The other quantities are unchecked. No measured shift was compared for Ag. No measured shift was compared for Sn.", "limits": "There is no silicon channel, gate metal or fixed charge, and the layer was put at the interface by hand. The potentials have no explicit long-range electrostatics. PET-MAD's energies favour large dipoles more than r²SCAN's do, so it probably exaggerates differences between layers. The slab's free faces can set its gap. The melt's height is fixed by an assumed volume for each oxide, which the added thickness mostly repeats.", "note": "This is one small glass. Its step scatters from glass to glass by 0.6 to 1.2 V, depending on the layer, so only the mean of many is a prediction. A state's shares are as the DFT code divides it among the atoms, and another division would give other shares.", "zero_of_the_shifts": "The blank only adds HfO₂ to HfO₂, which should shift nothing, yet its vacuum step lies 0.26 ± 0.05 V from that of the stack with no layer, for an unknown cause. So the zero of these shifts is unsure by about that much, and those from the blank were mostly more negative than the measured ones. This layer's mean shift is negative from the blank and positive from the stack with no layer, so the calculation doesn't show which way it moves a threshold.", "threshold_shift_of_all_cells_V": {"mean": -0.268, "standard_error": 0.071, "cells": 116, "mean_from_the_stack_with_no_layer": 0.018}, "left_out_of_the_mean_because": "the gap was under 0.2 eV", "r2SCAN": {"vacuum_step_hafnia_less_silica_eV": 0.253, "slab_gap_eV": 0.046, "highest_filled_state_shares": {"O": 0.96, "Si": 0.0, "Hf": 0.04, "Ag": 0.0, "Sn": 0.0}, "lowest_empty_state_shares": {"O": 0.61, "Si": 0.0, "Hf": 0.02, "Ag": 0.35, "Sn": 0.02}, "threshold_shift_V": -1.001, "largest_force_left_eV_per_angstrom": 0.709, "dopants": {"Ag": {"effective_coordination_number": 3.62, "oxygen_bond_angstrom": 2.253, "share_of_its_oxygens_on_Si": 0.14, "share_of_its_oxygens_on_Hf": 0.71}, "Sn": {"effective_coordination_number": 4.95, "oxygen_bond_angstrom": 2.067, "share_of_its_oxygens_on_Si": 0.26, "share_of_its_oxygens_on_Hf": 0.7}}, "Si_O_Si_bridges": 44, "oxygens_on_one_Si": 8, "O_O_bonds": 0}, "structure_from_the_learned_potentials": {"cell_angstrom": [10.5, 10.5, 29.0], "elements": "O Si Si O Si Si O O O O O O O O Si Si O Si O O Si O Si O O O O O O O O O Si Si Si Si O Si O O O O O O O O O Si Si Si O O Si O Si Si Si O O Si O Si O O O O O O O O Si O O O O Hf O Hf Hf O O Hf O O Hf O O O O O O O O O Hf O O O O Hf Hf O Hf Hf Hf O O Hf O Hf O O Hf Hf Hf O Hf O Hf Hf O Hf O O O O O O O O O O O O Hf O O Hf O O Hf Hf O O O O Ag O O O O O O O O O Sn O Sn Sn Sn O Sn Ag Sn", "tags": "001111010100100111101010100001111000001110011111100001000101111000001001212112212111211222221112121212211222212222211212111111122121111222211212111111111111111111111", "positions_angstrom": [[3.792, 8.636, 7.763], [7.759, 6.128, 6.03], [8.622, 1.048, 8.818], [5.107, 9.787, 12.313], [10.233, 8.839, 8.826], [1.786, 9.576, 11.081], [2.529, 9.743, 5.834], [4.035, 5.402, 9.962], [0.84, 8.974, 7.637], [9.583, 7.381, 9.006], [9.82, 1.981, 8.165], [0.315, 0.647, 6.145], [0.625, 8.921, 10.155], [5.934, 2.507, 5.739], [5.158, 8.145, 8.504], [5.125, 9.94, 13.933], [8.069, 3.437, 11.902], [3.126, 1.117, 9.189], [4.846, 1.891, 11.09], [5.305, 6.587, 8.121], [1.082, 1.407, 12.853], [7.894, 6.068, 7.641], [4.599, 5.402, 11.515], [7.062, 10.428, 5.693], [6.617, 3.065, 9.726], [6.581, 5.103, 5.581], [7.075, 1.338, 7.891], [5.059, 8.904, 5.456], [7.426, 7.683, 5.621], [5.314, 8.423, 10.083], [2.16, 8.322, 12.05], [6.469, 0.273, 10.152], [7.343, 4.193, 10.671], [0.003, 4.905, 6.168], [1.467, 10.311, 6.918], [2.9, 5.617, 5.963], [6.392, 8.9, 7.761], [5.436, 4.038, 6.047], [3.814, 4.095, 12.049], [4.316, 6.564, 12.606], [8.798, 1.503, 10.337], [0.161, 3.307, 6.015], [8.515, 2.015, 5.842], [6.23, 5.196, 11.321], [0.972, 0.897, 14.318], [0.892, 0.163, 11.838], [2.684, 2.466, 10.011], [8.918, 2.049, 11.87], [5.731, 1.67, 9.711], [7.073, 1.446, 6.273], [10.377, 5.223, 7.767], [4.625, 1.343, 8.471], [3.629, 8.592, 6.127], [8.534, 5.017, 9.867], [6.535, 8.962, 6.122], [9.963, 1.967, 6.545], [4.356, 5.309, 8.386], [2.548, 2.024, 12.603], [9.2, 5.596, 5.447], [3.464, 2.649, 11.46], [2.956, 10.312, 10.204], [6.114, 9.461, 11.08], [9.079, 9.986, 8.648], [1.372, 5.433, 5.495], [4.016, 4.548, 5.376], [2.956, 5.472, 7.588], [5.168, 4.098, 7.662], [2.117, 0.875, 7.992], [10.424, 2.455, 12.346], [3.246, 7.139, 5.555], [9.157, 5.873, 8.62], [9.593, 7.89, 13.337], [4.43, 7.413, 23.624], [4.44, 3.841, 19.964], [0.933, 10.228, 23.58], [6.328, 9.964, 19.234], [4.458, 9.332, 19.898], [0.932, 3.608, 22.09], [4.433, 8.859, 22.102], [1.018, 3.578, 19.985], [6.184, 5.023, 21.608], [2.539, 9.963, 19.385], [7.517, 4.663, 17.452], [6.034, 8.193, 17.863], [4.431, 3.607, 22.092], [9.177, 10.065, 15.171], [2.369, 3.9, 17.692], [6.184, 10.273, 21.618], [0.931, 4.973, 23.565], [7.93, 10.227, 23.579], [7.934, 4.974, 23.565], [2.682, 5.022, 21.609], [7.94, 3.929, 19.985], [10.315, 8.362, 16.95], [1.127, 2.291, 18.116], [7.929, 2.169, 23.62], [8.173, 7.191, 15.561], [7.929, 7.414, 23.623], [10.357, 1.991, 16.438], [6.181, 6.269, 23.195], [7.448, 0.388, 16.173], [4.43, 2.167, 23.623], [0.932, 8.861, 22.105], [2.532, 4.944, 19.496], [9.697, 5.157, 19.5], [2.682, 2.493, 21.807], [9.682, 7.746, 21.813], [7.932, 8.86, 22.104], [9.68, 10.273, 21.623], [6.179, 3.335, 19.094], [6.181, 7.746, 21.812], [2.681, 10.274, 21.62], [9.681, 6.268, 23.195], [9.68, 1.026, 23.204], [2.681, 6.269, 23.195], [10.027, 3.773, 18.119], [0.646, 10.377, 16.024], [0.932, 2.17, 23.619], [9.7, 9.001, 18.779], [6.181, 1.022, 23.202], [2.526, 1.362, 19.23], [7.343, 6.654, 17.241], [7.943, 9.034, 20.003], [5.103, 3.226, 17.317], [8.32, 0.918, 12.818], [5.511, 6.184, 16.277], [6.408, 1.439, 19.243], [9.681, 2.494, 21.809], [4.436, 10.225, 23.576], [0.878, 8.926, 19.983], [4.433, 4.973, 23.565], [8.837, 6.852, 18.658], [4.568, 0.852, 14.4], [9.99, 5.126, 15.535], [10.219, 7.189, 15.279], [9.682, 5.022, 21.607], [6.18, 2.494, 21.808], [7.93, 3.608, 22.09], [2.682, 7.748, 21.812], [3.597, 3.467, 15.181], [4.146, 1.698, 16.16], [2.682, 1.024, 23.202], [0.412, 0.133, 18.13], [0.932, 7.414, 23.624], [7.647, 2.288, 15.849], [3.799, 6.068, 18.27], [6.166, 6.723, 14.085], [2.322, 1.164, 16.603], [3.044, 6.555, 15.75], [7.467, 8.84, 11.711], [2.936, 9.111, 17.581], [1.319, 8.644, 14.945], [8.141, 10.124, 17.835], [4.322, 8.678, 14.612], [5.574, 0.365, 16.922], [1.187, 6.288, 13.727], [8.441, 9.528, 13.357], [0.954, 6.116, 19.411], [9.025, 3.575, 16.427], [0.288, 6.8, 11.931], [4.194, 7.715, 17.108], [6.694, 9.762, 14.454], [3.965, 4.795, 16.597], [1.447, 4.042, 14.838], [2.772, 7.548, 13.951]]}, "structure_after_r2SCAN": {"cell_angstrom": [10.5, 10.5, 29.0], "elements": "O Si Si O Si Si O O O O O O O O Si Si O Si O O Si O Si O O O O O O O O O Si Si Si Si O Si O O O O O O O O O Si Si Si O O Si O Si Si Si O O Si O Si O O O O O O O O Si O O O O Hf O Hf Hf O O Hf O O Hf O O O O O O O O O Hf O O O O Hf Hf O Hf Hf Hf O O Hf O Hf O O Hf Hf Hf O Hf O Hf Hf O Hf O O O O O O O O O O O O Hf O O Hf O O Hf Hf O O O O Ag O O O O O O O O O Sn O Sn Sn Sn O Sn Ag Sn", "tags": "001111010100100111101010100001111000001110011111100001000101111000001001212112212111211222221112121212211222212222211212111111122121111222211212111111111111111111111", "positions_angstrom": [[3.792, 8.636, 7.763], [7.759, 6.128, 6.03], [8.622, 1.035, 8.805], [5.216, 9.72, 12.231], [10.228, 8.846, 8.818], [1.839, 9.54, 11.051], [2.529, 9.743, 5.834], [4.077, 5.379, 9.969], [0.84, 8.974, 7.637], [9.597, 7.379, 9.012], [9.82, 1.981, 8.165], [0.315, 0.647, 6.145], [0.588, 8.992, 10.17], [5.934, 2.507, 5.739], [5.158, 8.145, 8.504], [5.348, 10.013, 13.818], [8.164, 3.391, 11.886], [3.13, 1.122, 9.185], [4.886, 1.845, 11.078], [5.305, 6.587, 8.121], [1.158, 1.364, 12.947], [7.894, 6.068, 7.641], [4.702, 5.351, 11.488], [7.062, 10.428, 5.693], [6.662, 3.035, 9.722], [6.581, 5.103, 5.581], [7.075, 1.338, 7.891], [5.059, 8.904, 5.456], [7.426, 7.683, 5.621], [5.336, 8.396, 10.069], [2.336, 8.193, 11.837], [6.518, 0.256, 10.088], [7.421, 4.14, 10.66], [0.003, 4.905, 6.168], [1.467, 10.311, 6.918], [2.9, 5.617, 5.963], [6.392, 8.9, 7.761], [5.436, 4.038, 6.047], [3.908, 4.062, 12.042], [4.524, 6.553, 12.564], [8.859, 1.45, 10.333], [0.161, 3.307, 6.015], [8.515, 2.015, 5.842], [6.321, 5.149, 11.306], [0.962, 0.942, 14.45], [1.023, 0.022, 12.037], [2.705, 2.45, 10.049], [9.024, 2.012, 11.847], [5.756, 1.651, 9.688], [7.073, 1.446, 6.273], [10.377, 5.223, 7.767], [4.625, 1.343, 8.471], [3.629, 8.592, 6.127], [8.581, 4.981, 9.852], [6.535, 8.962, 6.122], [9.963, 1.967, 6.545], [4.356, 5.309, 8.386], [2.615, 1.988, 12.648], [9.2, 5.596, 5.447], [3.518, 2.608, 11.484], [2.972, 10.308, 10.176], [6.203, 9.426, 10.992], [9.066, 9.974, 8.603], [1.372, 5.433, 5.495], [4.016, 4.548, 5.376], [2.956, 5.472, 7.588], [5.168, 4.098, 7.662], [2.117, 0.875, 7.992], [10.53, 2.388, 12.329], [3.246, 7.139, 5.555], [9.157, 5.873, 8.62], [9.854, 7.804, 13.003], [4.75, 7.523, 23.383], [4.76, 3.952, 19.68], [1.252, 10.338, 23.338], [6.659, 10.054, 19.052], [4.778, 9.418, 19.622], [1.252, 3.718, 21.848], [4.752, 8.969, 21.861], [1.334, 3.728, 19.725], [6.504, 5.133, 21.366], [2.913, 10.097, 19.238], [7.774, 4.782, 17.122], [6.236, 8.368, 17.607], [4.751, 3.717, 21.85], [9.487, 9.657, 14.934], [2.722, 4.06, 17.551], [6.504, 10.383, 21.376], [1.251, 5.083, 23.323], [8.25, 10.337, 23.337], [8.254, 5.084, 23.323], [3.002, 5.132, 21.367], [8.198, 4.061, 19.72], [10.746, 8.431, 16.805], [1.462, 2.487, 17.922], [8.249, 2.279, 23.379], [8.386, 7.235, 15.391], [8.249, 7.524, 23.382], [11.189, 3.008, 15.876], [6.501, 6.379, 22.953], [7.828, 0.358, 15.89], [4.75, 2.277, 23.381], [1.252, 8.971, 21.863], [2.846, 5.154, 19.313], [9.991, 5.22, 19.298], [3.002, 2.603, 21.566], [10.002, 7.856, 21.571], [8.252, 8.97, 21.862], [10.0, 10.383, 21.381], [6.48, 3.428, 18.843], [6.501, 7.856, 21.57], [3.001, 10.384, 21.379], [10.001, 6.378, 22.953], [10.0, 1.136, 22.962], [3.001, 6.379, 22.953], [10.181, 3.674, 17.982], [1.322, 10.219, 15.972], [1.252, 2.28, 23.378], [9.971, 9.126, 18.566], [6.501, 1.132, 22.96], [2.738, 1.464, 19.025], [7.551, 6.798, 17.085], [8.275, 9.118, 19.77], [5.407, 3.38, 16.96], [8.45, 0.867, 12.801], [5.741, 6.323, 16.057], [6.711, 1.522, 18.926], [10.001, 2.604, 21.568], [4.756, 10.335, 23.335], [1.18, 9.154, 19.67], [4.753, 5.083, 23.323], [9.102, 6.927, 18.414], [4.826, 1.002, 14.078], [10.238, 5.362, 15.221], [10.4, 7.499, 15.049], [10.002, 5.132, 21.366], [6.5, 2.604, 21.567], [8.25, 3.718, 21.849], [3.002, 7.858, 21.571], [3.58, 3.76, 14.958], [4.471, 1.87, 15.84], [3.001, 1.134, 22.961], [0.469, 0.459, 17.651], [1.252, 7.524, 23.382], [8.351, 2.213, 15.677], [4.069, 6.31, 18.084], [6.539, 6.769, 13.889], [2.695, 1.278, 16.375], [3.254, 6.676, 15.593], [7.593, 8.795, 11.532], [3.059, 9.315, 17.252], [1.62, 8.657, 14.598], [8.353, 10.037, 17.554], [4.49, 8.823, 14.575], [5.911, 0.565, 16.472], [1.574, 6.223, 13.522], [8.651, 9.424, 13.114], [1.21, 6.236, 19.15], [9.314, 3.801, 16.228], [0.59, 6.676, 11.714], [4.404, 7.915, 16.845], [6.913, 9.74, 14.27], [4.221, 4.974, 16.43], [1.529, 4.466, 14.861], [3.102, 7.552, 13.745]]}, "run_times": ["melt and quench of 2 cells with the learned potential PET-MAD, 64 runs (165 atoms): 2,189 to 5,012 s each on 4 vCPUs (AMD EPYC, Intel Xeon).", "r²SCAN relaxation, 127 runs (165 atoms): 136 to 1,533 s each on 16 vCPUs (AMD EPYC, Intel Xeon).", "HSE06 single point, 4 runs (165 atoms): 758 to 1,166 s each on 16 vCPUs (Intel Xeon)."]}